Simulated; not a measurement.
{"material": "amorphous SiO₂/largely crystalline HfO₂ with an oxide layer of 50% Al and 50% Tm", "family": "dipole layers between amorphous silica and largely crystalline hafnia", "design": {"dopant": "Tm", "codopant": "Al", "share": 50}, "added_cations_1e14_per_cm2": {"Al": 3.63, "Tm": 3.63}, "method": "Learned potentials made this structure. NEP89 quenched the two films, and PET-MAD relaxed them, and then, with every mass set to 25 u, melted the middle of the stack at 5000 K, held it at 3200 K for 4.5 ps, cooled it to 1400 K in 9 ps and then to 100 K, and relaxed it. r²SCAN in our DFT code at 500 eV (PAW, Γ point, dipole correction) then relaxed it for up to 12 steps, towards 0.12 eV/Å. Atoms tagged 0 stayed where the potentials put them, and those tagged 2 moved as one body. The undoped stacks' and crystalline oxides' values were calculated beforehand in our DFT code, with the same PAW files. A threshold shift is the vacuum step of a blank, which is the same stack with a layer of HfO₂, less this stack's. The learned potential is poor for open 4f shells, so it melted Lu in place of Tm, and only the DFT relaxation tells the two apart. There Tm is trivalent, with its 4f electrons held in the core, so their levels are left out of the gap.", "check_against_measurements": "This method missed its check: for six elements, differences between mean shifts were 0.32 V off, where 0.25 was allowed and predicting no change gives 0.44. That supports a large change's direction, and not its size. The other quantities are unchecked. Measured with Al alone, in other stacks: +40 mV for each 10¹⁴/cm² (Suarez-Segovia et al., IEEE Electron Device Letters), and +0.12 V for 0.56 nm of its oxide (Zheng et al., IEEE Transactions on Electron Devices, 2022). No measured shift was compared for Tm.", "limits": "There is no silicon channel, gate metal or fixed charge, and the layer was put at the interface by hand. The potentials have no explicit long-range electrostatics. PET-MAD's energies favour large dipoles more than r²SCAN's do, so it probably exaggerates differences between layers. The slab's free faces can set its gap. The melt's height is fixed by an assumed volume for each oxide, which the added thickness mostly repeats.", "note": "This is one small glass. Its step scatters from glass to glass by 0.6 to 1.2 V, depending on the layer, so only the mean of many is a prediction. A state's shares are as our DFT code divides it among the atoms, and another division would give other shares.", "caution": "Some of these results are doubtful; see the notes after them.", "zero_of_the_shifts": "The blank only adds HfO₂ to HfO₂, which should shift nothing, yet its vacuum step lies 0.26 ± 0.05 V from that of the stack with no layer, for an unknown cause. So the zero of these shifts is unsure by about that much, and those from the blank were mostly more negative than the measured ones. This layer's mean shift is negative from the blank and positive from the stack with no layer, so the calculation doesn't show which way it moves a threshold.", "threshold_shift_of_all_cells_V": {"mean": -0.088, "standard_error": 0.086, "cells": 127, "mean_from_the_stack_with_no_layer": 0.173}, "r2SCAN": {"vacuum_step_hafnia_less_silica_eV": -1.627, "slab_gap_eV": 4.241, "highest_filled_state_shares": {"O": 0.95, "Si": 0.04, "Hf": 0.0, "Al": 0.0, "Tm": 0.01}, "lowest_empty_state_shares": {"O": 0.4, "Si": 0.0, "Hf": 0.6, "Al": 0.0, "Tm": 0.01}, "threshold_shift_V": 0.525, "largest_force_left_eV_per_angstrom": 0.115, "dopants": {"Al": {"effective_coordination_number": 4.09, "oxygen_bond_angstrom": 1.79, "share_of_its_oxygens_on_Si": 0.54, "share_of_its_oxygens_on_Hf": 0.15}, "Tm": {"effective_coordination_number": 5.19, "oxygen_bond_angstrom": 2.206, "share_of_its_oxygens_on_Si": 0.42, "share_of_its_oxygens_on_Hf": 0.37}}, "Si_O_Si_bridges": 41, "oxygens_on_one_Si": 14, "O_O_bonds": 0}, "structure_from_the_learned_potentials": {"cell_angstrom": [10.5, 10.5, 29.0], "elements": "O Si O Si O O Si Si O Si O Si O O O O Si O O O O Si Si O O O Si O O O O O Si O O O O Si O O O O Si O O Si Si Si O O O Si O O Si O O O O O O Si Si O O O O O Si Si Si Si O O O O O Hf O Hf O Hf O O O O Hf O O O Hf O O O Hf Hf O O O O O Hf O O O Hf O O O O O Hf Hf Hf Hf Hf Hf O O Hf O O O O Hf Hf O Hf O O Hf O Hf O O O O Hf Hf Hf O O O O Al Al Al O O O Tm O O O O O Al Tm O Tm O Tm O O", "tags": "11000111100000111010100001100110101010001001010000001100100111111111110012121112111122121221121111122122122212211212212221221212222211112212121111111111111111111111", "positions_angstrom": [[3.588, 2.539, 12.688], [6.929, 3.83, 10.862], [5.775, 4.204, 5.679], [0.482, 7.724, 6.323], [7.397, 4.171, 7.689], [3.172, 3.766, 10.111], [3.477, 1.672, 16.28], [1.292, 8.46, 12.521], [10.438, 10.026, 15.186], [7.151, 4.893, 6.243], [1.87, 5.605, 8.558], [2.647, 4.184, 8.568], [4.549, 8.046, 6.581], [10.038, 4.964, 7.554], [6.802, 2.685, 9.743], [6.828, 5.365, 10.469], [6.377, 6.781, 9.925], [0.224, 9.252, 5.778], [7.768, 7.596, 9.688], [6.677, 8.81, 7.694], [3.646, 0.731, 17.646], [1.114, 0.074, 6.231], [10.056, 5.0, 5.923], [2.691, 8.866, 8.484], [0.391, 0.531, 7.599], [0.539, 3.148, 10.706], [3.786, 3.687, 11.618], [0.072, 7.45, 7.898], [1.223, 1.496, 5.45], [10.134, 5.556, 10.02], [5.573, 3.653, 11.781], [8.544, 4.627, 5.419], [2.487, 9.632, 9.984], [0.797, 4.043, 5.443], [3.465, 5.07, 12.442], [3.434, 2.932, 5.734], [6.654, 9.922, 10.112], [5.918, 7.465, 7.212], [4.088, 4.281, 7.833], [10.306, 6.548, 5.441], [10.206, 8.658, 12.93], [8.363, 1.619, 7.784], [0.286, 5.98, 8.579], [8.474, 3.632, 11.406], [2.669, 10.062, 6.284], [9.334, 9.254, 14.174], [9.507, 0.617, 8.407], [7.537, 9.067, 9.039], [5.611, 6.534, 8.504], [2.092, 7.518, 6.271], [8.942, 9.605, 8.511], [4.738, 3.371, 6.637], [6.581, 4.617, 15.057], [9.693, 1.157, 9.88], [7.131, 2.637, 8.174], [1.788, 3.089, 7.696], [10.285, 4.968, 12.554], [5.706, 2.26, 7.407], [6.842, 6.506, 6.275], [5.478, 7.696, 10.922], [4.764, 1.553, 15.26], [0.444, 1.495, 10.835], [5.432, 9.347, 11.091], [5.631, 9.817, 12.601], [3.71, 6.45, 14.604], [1.598, 8.632, 10.924], [3.999, 9.846, 10.511], [1.713, 0.605, 10.241], [2.588, 5.808, 13.619], [10.002, 4.354, 11.131], [1.808, 2.898, 6.059], [3.081, 8.616, 6.918], [0.361, 8.253, 17.996], [2.134, 8.941, 23.578], [9.171, 5.305, 19.913], [5.634, 8.939, 23.573], [2.14, 7.91, 19.722], [0.415, 6.776, 19.493], [3.948, 8.58, 18.2], [3.885, 2.542, 23.14], [0.544, 2.936, 17.699], [4.063, 1.59, 19.474], [5.594, 0.119, 19.818], [5.667, 7.006, 17.056], [3.887, 4.011, 21.749], [7.386, 4.01, 21.758], [3.95, 7.497, 16.238], [2.143, 6.498, 23.522], [2.147, 9.5, 13.404], [0.384, 4.014, 21.761], [7.384, 2.537, 23.144], [9.13, 7.852, 19.821], [5.722, 2.596, 19.154], [9.134, 6.497, 23.529], [4.035, 6.834, 19.464], [0.487, 1.629, 19.458], [2.381, 8.902, 16.221], [7.49, 0.11, 17.924], [2.192, 5.362, 19.902], [2.138, 3.69, 23.569], [7.388, 1.285, 21.558], [5.967, 9.115, 17.926], [3.892, 6.54, 21.563], [0.376, 1.288, 21.563], [1.629, 4.85, 14.52], [5.637, 5.129, 22.046], [0.382, 9.26, 21.764], [7.387, 6.538, 21.567], [7.755, 5.401, 17.771], [3.883, 9.259, 21.757], [9.132, 3.689, 23.577], [9.267, 4.172, 18.082], [2.164, 4.334, 18.079], [3.886, 7.791, 23.15], [2.068, 9.361, 18.278], [0.384, 7.793, 23.157], [9.134, 5.13, 22.053], [2.09, 0.197, 19.869], [5.635, 1.246, 23.509], [7.384, 7.79, 23.154], [3.883, 1.285, 21.558], [9.177, 0.146, 19.964], [7.386, 9.257, 21.759], [5.636, 6.495, 23.523], [9.195, 9.311, 18.445], [0.383, 2.542, 23.148], [3.292, 3.201, 16.775], [5.635, 10.373, 22.04], [0.386, 6.54, 21.572], [9.132, 8.941, 23.581], [2.133, 10.377, 22.046], [5.632, 3.688, 23.57], [7.362, 6.572, 19.414], [10.336, 1.211, 12.299], [5.594, 5.484, 19.911], [5.349, 9.234, 15.927], [2.132, 1.25, 23.514], [9.132, 10.377, 22.047], [7.32, 1.456, 19.446], [2.137, 5.13, 22.047], [0.28, 0.302, 17.916], [9.13, 1.247, 23.52], [2.329, 2.736, 19.448], [3.245, 6.067, 17.64], [10.443, 4.551, 14.204], [8.044, 3.586, 15.162], [8.911, 1.688, 13.215], [1.711, 6.959, 12.917], [0.411, 5.426, 17.936], [5.863, 7.954, 19.618], [10.371, 1.612, 16.146], [8.384, 0.07, 13.816], [8.328, 8.224, 14.868], [7.751, 8.071, 17.737], [8.518, 2.758, 16.69], [2.07, 1.12, 15.583], [1.732, 9.959, 14.994], [6.192, 10.473, 14.426], [7.281, 2.342, 13.882], [5.261, 3.275, 14.004], [9.074, 2.617, 19.409], [7.481, 6.497, 15.924], [9.169, 5.058, 15.318], [9.771, 2.803, 14.368]]}, "structure_after_r2SCAN": {"cell_angstrom": [10.5, 10.5, 29.0], "elements": "O Si O Si O O Si Si O Si O Si O O O O Si O O O O Si Si O O O Si O O O O O Si O O O O Si O O O O Si O O Si Si Si O O O Si O O Si O O O O O O Si Si O O O O O Si Si Si Si O O O O O Hf O Hf O Hf O O O O Hf O O O Hf O O O Hf Hf O O O O O Hf O O O Hf O O O O O Hf Hf Hf Hf Hf Hf O O Hf O O O O Hf Hf O Hf O O Hf O Hf O O O O Hf Hf Hf O O O O Al Al Al O O O Tm O O O O O Al Tm O Tm O Tm O O", "tags": "11000111100000111010100001100110101010001001010000001100100111111111110012121112111122121221121111122122122212211212212221221212222211112212121111111111111111111111", "positions_angstrom": [[3.687, 2.642, 12.755], [7.01, 3.84, 10.846], [5.775, 4.204, 5.679], [0.482, 7.724, 6.323], [7.397, 4.171, 7.689], [3.229, 3.666, 10.076], [3.854, 1.454, 16.082], [1.536, 8.39, 12.435], [10.845, 9.719, 15.155], [7.151, 4.893, 6.243], [1.87, 5.605, 8.558], [2.647, 4.184, 8.568], [4.549, 8.046, 6.581], [10.038, 4.964, 7.554], [6.853, 2.686, 9.744], [6.811, 5.368, 10.477], [6.376, 6.781, 9.921], [0.224, 9.252, 5.778], [7.766, 7.593, 9.681], [6.677, 8.81, 7.694], [4.1, 0.548, 17.441], [1.114, 0.074, 6.231], [10.056, 5.0, 5.923], [2.691, 8.866, 8.484], [0.391, 0.531, 7.599], [0.605, 3.138, 10.66], [3.888, 3.68, 11.576], [0.072, 7.45, 7.898], [1.223, 1.496, 5.45], [10.174, 5.569, 10.037], [5.688, 3.601, 11.793], [8.544, 4.627, 5.419], [2.573, 9.63, 9.948], [0.797, 4.043, 5.443], [3.552, 5.152, 12.167], [3.434, 2.932, 5.734], [6.689, 9.95, 10.095], [5.918, 7.465, 7.212], [4.088, 4.281, 7.833], [10.306, 6.548, 5.441], [10.451, 8.597, 12.777], [8.363, 1.619, 7.784], [0.286, 5.98, 8.579], [8.555, 3.688, 11.357], [2.669, 10.062, 6.284], [9.699, 9.064, 14.126], [9.507, 0.617, 8.407], [7.537, 9.067, 9.039], [5.611, 6.534, 8.504], [2.092, 7.518, 6.271], [8.942, 9.605, 8.511], [4.738, 3.371, 6.637], [6.993, 4.419, 14.961], [9.731, 1.17, 9.868], [7.131, 2.637, 8.174], [1.788, 3.089, 7.696], [10.423, 4.89, 12.575], [5.706, 2.26, 7.407], [6.842, 6.506, 6.275], [5.488, 7.713, 10.909], [5.112, 1.294, 15.054], [0.538, 1.481, 10.752], [5.483, 9.359, 11.066], [5.785, 9.794, 12.567], [4.109, 6.244, 14.443], [1.778, 8.531, 10.847], [4.075, 9.9, 10.481], [1.778, 0.579, 10.151], [2.86, 5.738, 13.518], [10.087, 4.349, 11.127], [1.808, 2.898, 6.059], [3.081, 8.616, 6.918], [0.942, 8.021, 17.795], [2.737, 8.697, 23.342], [9.779, 5.074, 19.68], [6.237, 8.695, 23.338], [2.72, 7.679, 19.535], [1.005, 6.547, 19.27], [4.501, 8.371, 18.017], [4.488, 2.297, 22.905], [1.062, 2.727, 17.432], [4.644, 1.363, 19.258], [6.186, -0.121, 19.55], [6.149, 6.771, 16.93], [4.49, 3.767, 21.514], [7.99, 3.766, 21.523], [4.467, 7.319, 16.052], [2.746, 6.254, 23.287], [2.427, 9.467, 13.229], [0.987, 3.77, 21.526], [7.987, 2.293, 22.909], [9.725, 7.626, 19.629], [6.301, 2.345, 18.901], [9.737, 6.253, 23.294], [4.615, 6.582, 19.226], [1.078, 1.435, 19.242], [2.914, 8.718, 16.033], [8.084, -0.138, 17.676], [2.775, 5.118, 19.66], [2.741, 3.445, 23.334], [7.992, 1.04, 21.323], [6.524, 8.893, 17.776], [4.496, 6.295, 21.328], [0.98, 1.044, 21.328], [1.958, 4.725, 14.415], [6.24, 4.884, 21.811], [0.985, 9.015, 21.529], [7.99, 6.293, 21.332], [8.214, 5.134, 17.644], [4.486, 9.015, 21.522], [9.736, 3.444, 23.342], [9.803, 3.989, 17.846], [2.694, 4.133, 17.808], [4.489, 7.546, 22.915], [2.633, 9.144, 18.11], [0.987, 7.548, 22.922], [9.738, 4.885, 21.818], [2.694, -0.014, 19.67], [6.239, 1.001, 23.274], [7.988, 7.545, 22.919], [4.486, 1.04, 21.323], [9.734, -0.093, 19.738], [7.99, 9.012, 21.524], [6.239, 6.251, 23.288], [9.769, 9.052, 18.239], [0.986, 2.297, 22.912], [3.795, 3.037, 16.424], [6.238, 10.129, 21.805], [0.99, 6.296, 21.337], [9.736, 8.696, 23.346], [2.736, 10.132, 21.811], [6.235, 3.443, 23.335], [7.931, 6.353, 19.227], [10.538, 1.105, 12.222], [6.174, 5.243, 19.695], [5.857, 9.005, 15.801], [2.736, 1.005, 23.279], [9.736, 10.132, 21.812], [7.935, 1.241, 19.173], [2.741, 4.886, 21.812], [0.852, 0.084, 17.748], [9.734, 1.002, 23.286], [2.913, 2.519, 19.161], [3.76, 5.859, 17.407], [10.783, 4.363, 14.16], [8.397, 3.33, 15.126], [9.174, 1.517, 13.188], [1.919, 6.941, 13.018], [0.965, 5.224, 17.699], [6.416, 7.719, 19.441], [10.735, 1.341, 16.02], [8.776, -0.082, 13.886], [8.726, 7.978, 14.749], [8.297, 7.805, 17.574], [8.881, 2.464, 16.63], [2.432, 0.919, 15.439], [2.134, 9.75, 14.876], [6.582, 10.34, 14.338], [7.566, 2.125, 13.834], [5.502, 3.163, 13.999], [9.678, 2.398, 19.198], [7.932, 6.259, 15.81], [9.612, 4.765, 15.44], [10.067, 2.633, 14.289]]}, "notes_on_the_results": {"known_limit": "Where our DFT code holds a lanthanide's 4f shell in the core, it uses pslibrary's PAW files with an added f projector. That projector was set by agreement with VASP, so a repeat in VASP isn't wholly independent. "}, "run_times": ["melt and quench of 2 cells with the learned potential PET-MAD, 64 runs (164 atoms): 3,037 to 5,929 s each on 4 vCPUs (AMD EPYC, Intel Xeon).", "r²SCAN relaxation in our DFT code, 127 runs (164 atoms): 94 to 840 s each on 16 vCPUs (AMD EPYC, Intel Xeon).", "HSE06 single point in our DFT code, 4 runs (164 atoms): 530 to 1,198 s each on 16 vCPUs (AMD EPYC, Intel Xeon)."]}